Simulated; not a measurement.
{"formula": "Y6CrSi2S14", "space_group": "P1", "property": "electric field gradients and quadrupole couplings", "method": {"name": "r²SCAN", "program": "dft", "known_error": "In our tests on 74 crystals, none a known magnet or with a U, 83 quadrupole couplings lay typically 10% from the measured ones, but small ones can be far off, and in four salts with nearly degenerate d orbitals Fe's Mössbauer splittings were mostly 1.6 to 3 times too large."}, "notes": ["The gradients are for atoms at rest. Vzz is the tensor's principal value of largest size. A coupling is the size of eQVzz/h, for the isotope's tabulated quadrupole moment Q (Stone, IAEA, INDC(NDS)-0833, 2021). A site's number counts its element's sites in the structure's order.", "The gradients are those of the magnetic state, whose order, uneven filling of the orbitals or slight distortion can give a site a gradient or an asymmetry that the structure's symmetry forbids. Where it makes a site's atoms differ, the largest is given. An NQR line leaves out the hyperfine field of that order, which would split it.", "The remaining notes are on the crystal's structure and ground state.", "r²SCAN can choose the wrong magnetic order, or give one to a crystal that really has none."], "caution": "Some of these results are doubtful; see the notes after them.", "values": {"sites": {"Y1": {"Vzz_1e21_V_per_m2": -5.48, "asymmetry": 0.68}, "Y2": {"Vzz_1e21_V_per_m2": -5.46, "asymmetry": 0.64}, "Y3": {"Vzz_1e21_V_per_m2": 5.19, "asymmetry": 0.81}, "Y4": {"Vzz_1e21_V_per_m2": -5.66, "asymmetry": 0.73}, "Y5": {"Vzz_1e21_V_per_m2": -6.54, "asymmetry": 0.59}, "Y6": {"Vzz_1e21_V_per_m2": -6.44, "asymmetry": 0.87}, "Cr": {"Vzz_1e21_V_per_m2": -6.16, "asymmetry": 0.16, "isotope": "53Cr", "quadrupole_coupling_size_MHz": 22.3, "highest_NQR_line_MHz": 11.2}, "Si1": {"Vzz_1e21_V_per_m2": -0.85, "asymmetry": 0.11}, "Si2": {"Vzz_1e21_V_per_m2": -0.99, "asymmetry": 0.28}, "S1": {"Vzz_1e21_V_per_m2": 2.58, "asymmetry": 0.84, "Vzz_axis": "at 43° to its shortest bond (to Cr)", "isotope": "33S", "quadrupole_coupling_size_MHz": 4.34, "highest_NQR_line_MHz": 2.41}, "S2": {"Vzz_1e21_V_per_m2": 2.62, "asymmetry": 0.5, "Vzz_axis": "at 15° to its shortest bond (to Cr)", "isotope": "33S", "quadrupole_coupling_size_MHz": 4.4, "highest_NQR_line_MHz": 2.29}, "S3": {"Vzz_1e21_V_per_m2": -3.06, "asymmetry": 0.79, "Vzz_axis": "at 79° to its shortest bond (to Cr)", "isotope": "33S", "quadrupole_coupling_size_MHz": 5.14, "highest_NQR_line_MHz": 2.82}, "S4": {"Vzz_1e21_V_per_m2": 9.8, "asymmetry": 0.15, "Vzz_axis": "towards a neighbouring Si", "isotope": "33S", "quadrupole_coupling_size_MHz": 16.4, "highest_NQR_line_MHz": 8.25}, "S5": {"Vzz_1e21_V_per_m2": 9.56, "asymmetry": 0.13, "Vzz_axis": "towards a neighbouring Si", "isotope": "33S", "quadrupole_coupling_size_MHz": 16.0, "highest_NQR_line_MHz": 8.05}, "S6": {"Vzz_1e21_V_per_m2": 9.63, "asymmetry": 0.15, "Vzz_axis": "towards a neighbouring Si", "isotope": "33S", "quadrupole_coupling_size_MHz": 16.2, "highest_NQR_line_MHz": 8.11}, "S7": {"Vzz_1e21_V_per_m2": 9.39, "asymmetry": 0.05, "Vzz_axis": "along a (towards a neighbouring Si)", "isotope": "33S", "quadrupole_coupling_size_MHz": 15.8, "highest_NQR_line_MHz": 7.88}, "S8": {"Vzz_1e21_V_per_m2": 3.47, "asymmetry": 0.6, "Vzz_axis": "at 21° to its shortest bond (to Cr)", "isotope": "33S", "quadrupole_coupling_size_MHz": 5.82, "highest_NQR_line_MHz": 3.08}, "S9": {"Vzz_1e21_V_per_m2": 3.59, "asymmetry": 0.95, "Vzz_axis": "at 23° to its shortest bond (to Cr)", "isotope": "33S", "quadrupole_coupling_size_MHz": 6.02, "highest_NQR_line_MHz": 3.43}, "S10": {"Vzz_1e21_V_per_m2": 3.0, "asymmetry": 0.87, "Vzz_axis": "at 38° to its shortest bond (to Cr)", "isotope": "33S", "quadrupole_coupling_size_MHz": 5.03, "highest_NQR_line_MHz": 2.81}, "S11": {"Vzz_1e21_V_per_m2": 9.79, "asymmetry": 0.18, "Vzz_axis": "towards a neighbouring Si", "isotope": "33S", "quadrupole_coupling_size_MHz": 16.4, "highest_NQR_line_MHz": 8.26}, "S12": {"Vzz_1e21_V_per_m2": 9.59, "asymmetry": 0.19, "Vzz_axis": "towards a neighbouring Si", "isotope": "33S", "quadrupole_coupling_size_MHz": 16.1, "highest_NQR_line_MHz": 8.09}, "S13": {"Vzz_1e21_V_per_m2": 9.57, "asymmetry": 0.22, "Vzz_axis": "towards a neighbouring Si", "isotope": "33S", "quadrupole_coupling_size_MHz": 16.1, "highest_NQR_line_MHz": 8.1}, "S14": {"Vzz_1e21_V_per_m2": 9.11, "asymmetry": 0.08, "Vzz_axis": "along a (towards a neighbouring Si)", "isotope": "33S", "quadrupole_coupling_size_MHz": 15.3, "highest_NQR_line_MHz": 7.65}}}, "structure": {"cell": {"a": 5.683, "b": 9.769, "c": 9.865, "alpha": 60.6, "beta": 89.62, "gamma": 89.98}, "sites": [["Y", "1a", 0, 0, 0], ["Y", "1a", 0.0005, 0.8987, 0.5878], ["Y", "1a", 0.0033, 0.482, 0.0967], ["Y", "1a", 0.5025, 0.3586, 0.8635], ["Y", "1a", 0.5047, 0.2547, 0.4543], ["Y", "1a", 0.506, 0.7696, 0.3579], ["Cr", "1a", 0.286, 0.1279, 0.2236], ["Si", "1a", 0.4123, 0.7951, 0.8936], ["Si", "1a", 0.9196, 0.4588, 0.5586], ["S", "1a", 0.0348, 0.2906, 0.9669], ["S", "1a", 0.0514, 0.2166, 0.3781], ["S", "1a", 0.0524, 0.8857, 0.3181], ["S", "1a", 0.2645, 0.0223, 0.7516], ["S", "1a", 0.2638, 0.7126, 0.1195], ["S", "1a", 0.2651, 0.6489, 0.8116], ["S", "1a", 0.2884, 0.4617, 0.5567], ["S", "1a", 0.5184, 0.3713, 0.1373], ["S", "1a", 0.5206, 0.0403, 0.0701], ["S", "1a", 0.5367, 0.9632, 0.4857], ["S", "1a", 0.7699, 0.2315, 0.701], ["S", "1a", 0.7703, 0.6071, 0.6378], ["S", "1a", 0.7733, 0.5415, 0.3327], ["S", "1a", 0.7815, 0.7922, 0.8972]], "relaxed_in": "r²SCAN", "starting_structure": "a calculated one from the Materials Project"}, "ground_state": {"method": "r²SCAN", "program": "dft", "energy_above_hull_meV_per_atom": 0, "magnetic_order": "antiferromagnetic"}, "notes_on_the_results": {"notes": ["By Löwdin's projections, S11's p orbital along the axis of Vzz holds 1.38 electrons, and the two across it 1.66 each on average; S4's p orbital along the axis of Vzz holds 1.38 electrons, and the two across it 1.66 each on average; S6's p orbital along the axis of Vzz holds 1.38 electrons, and the two across it 1.66 each on average. These counts move charge from anions to cations, so they compare only between sites with like neighbours, and to about 0.03 electron. In our tests such counts followed large changes of a gradient, but not always those of about 10%.", "Where the asymmetry is near 1, Vzz's sign and axis say little.", "The remaining notes are on the crystal's structure and ground state.", "The crystal's relaxation began in space group P3 with 23 atoms in the primitive cell, and didn't keep that symmetry.", "Without a U, the gap in r²SCAN of a compound with moments on an open d shell can be several times too narrow."]}, "run_times": {"this_property": ["r²SCAN single point with electric field gradients (46 atoms, 48 k-points, spin-polarised): 93 s on 16 vCPUs (AMD EPYC).", "r²SCAN single point (46 atoms, 48 k-points, spin-polarised): 2.1 min on 16 vCPUs (AMD EPYC).", "Together these used 58 vCPU-minutes."]}}